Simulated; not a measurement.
{"material": "amorphous Ta₂O₅ on InAlAs₂", "family": "amorphous insulators on silicon, germanium and other cubic channels", "design": {"channel": "InAlAs2", "host": "Ta", "guest": null, "share": 0.3, "nitrogen": 0}, "what": "one periodic stack of amorphous Ta₂O₅ and InAlAs₂(001), with two interfaces", "formula": "Al24In24Ta38As40O107", "method": "A stack is periodic, with two abrupt interfaces on InAlAs₂(001), and has no native oxide, interlayer, hydrogen or fixed charge. Both of the channel's faces end in Al and In. The insulator has just enough extra anions to take the electrons of the faces' cut bonds. The channel is an unstrained, ordered cell of eight atoms, and not a random alloy. The insulator was melted and quenched between the faces by the learned potential PET-MAD, with every mass set to 25 u, under restraints that keep the channel whole, its back bonds free of anions, the anions apart and the film unpolarised. Then r²SCAN relaxed it for up to about eight steps at one k-point, with the channel's inner planes held, and lined up the two sides by the potentials at their atoms. The insulator's edges are medians over 6 cells of the glass alone, which PET-MAD quenched and r²SCAN relaxed. They are from PBE0 with 1/ε∞ of exact exchange, in one snapshot of PET-MAD's zero-point and 300 K vibrations. The channel's edges are HSE06's at r²SCAN's lattice, with the valence edge raised as spin–orbit coupling raises r²SCAN's. The code is our DFT code, but for the channel's lattice and spin–orbit shift and the glass's ε∞, which are VASP's.", "check_against_measurements": {"summary": "This method failed its check, against internal photoemission from one group on 12 channels and photoemission from seven groups on silicon. Between channels, a change in the insulator's conduction edge over the channel's valence edge was 0.68 eV off (root mean square), where 0.5 was allowed and predicting no change gives 0.70. A change of insulator was 0.69 eV off for electrons, against 0.64, and 0.87 for holes, against 0.92. Without silica, both were about twice as far off as predicting no change. Against internal photoemission, the conduction edges of insulators other than silica lay 0.5 eV too low on silicon, on average, and 0.5 eV too high on germanium. Barriers for holes were 0.7 eV too high on average, and Al₂O₃'s and HfO₂'s on silicon 0.9 to 2.3 eV too high. Nine of the alloy channels weren't compared, SiGe among them. The channel's gap, which the barrier for electrons subtracts, is unchecked, as are the density, the permittivity and the bonds.", "properties": {}}, "caveats": ["The potential feels no long-range field, and it sets where the ions near the interface end up, and so the interface's dipole. Melting eight pairs again in r²SCAN moved their mean barriers by up to 0.7 eV, and the standard errors leave that out.", "A stack has a gap if r²SCAN gives it over 0.3 eV at its one k-point. The others are averaged in, and the mean is unsound if they are the majority.", "By our own rule, a cell is partly crystallised if its cations' strongest Bragg peak is over half a perfect crystal's. Glassy ones have 0.15 to 0.4 of it, and some lie between.", "The hybrid's gaps of these glasses can miss those of real films by about 2 eV either way. Silica's is 9.9 eV against a measured 8.9 (Afanas'ev and Stesmans, 2000)."], "this_stack": {"electron_barrier_ev": 0.533, "hole_barrier_ev": 3.785, "r2scan_gap_at_one_k_point_ev": 1.457}, "mean_of_all_stacks": {"electron_barrier_ev": 0.984, "hole_barrier_ev": 3.334, "percent_with_a_gap": 100.0}, "partly_crystallised": false, "strongest_bragg_peak_of_the_cations": 0.226, "mean_atom_of_the_channel_faces": {"bonds_to_insulator_anions": 2.25, "bonds_to_insulator_cations": 0.25, "bonds_along_the_face": 0.0, "share_with_under_four_bonds": 0.062}, "largest_force_left_ev_angstrom": 0.157, "quench_ps": 13.8, "structure_from_learned_potential": {"lattice_angstrom": [[11.771, 0.0, 0.0], [0.0, 11.771, 0.0], [0.0, 0.0, 32.732]], "sites_fractional": [["Al", 0.9943, 0.9736, 0.459], ["In", 0.2486, 0.2695, 0.4409], ["Al", 0.9586, 0.5248, 0.4563], ["In", 0.3051, 0.7997, 0.4479], ["Al", 0.51, 0.0162, 0.468], ["In", 0.7498, 0.2334, 0.4287], ["Al", 0.498, 0.4803, 0.4467], ["In", 0.6915, 0.6934, 0.4404], ["As", 0.0897, 0.3923, 0.4101], ["As", 0.3879, 0.1286, 0.4062], ["As", 0.1233, 0.8787, 0.4054], ["As", 0.3938, 0.6268, 0.4067], ["As", 0.6095, 0.3728, 0.3963], ["As", 0.9066, 0.111, 0.4007], ["As", 0.5998, 0.8741, 0.4061], ["As", 0.879, 0.6359, 0.4016], ["Al", 0.0016, 0.2528, 0.3596], ["In", 0.253, 0.0066, 0.3604], ["Al", 0.007, 0.7585, 0.3596], ["In", 0.2466, 0.5038, 0.3629], ["Al", 0.4918, 0.2431, 0.3572], ["In", 0.7472, 0.9901, 0.3619], ["Al", 0.5009, 0.7513, 0.3591], ["In", 0.7522, 0.5016, 0.3572], ["As", 0.1142, 0.125, 0.3147], ["As", 0.3858, 0.375, 0.3147], ["As", 0.1142, 0.625, 0.3147], ["As", 0.3858, 0.875, 0.3147], ["As", 0.6142, 0.125, 0.3147], ["As", 0.8858, 0.375, 0.3147], ["As", 0.6142, 0.625, 0.3147], ["As", 0.8858, 0.875, 0.3147], ["Al", 0.0, 0.0, 0.2697], ["In", 0.25, 0.25, 0.2697], ["Al", 0.0, 0.5, 0.2697], ["In", 0.25, 0.75, 0.2697], ["Al", 0.5, 0.0, 0.2697], ["In", 0.75, 0.25, 0.2697], ["Al", 0.5, 0.5, 0.2697], ["In", 0.75, 0.75, 0.2697], ["As", 0.1142, 0.375, 0.2248], ["As", 0.3858, 0.125, 0.2248], ["As", 0.1142, 0.875, 0.2248], ["As", 0.3858, 0.625, 0.2248], ["As", 0.6142, 0.375, 0.2248], ["As", 0.8858, 0.125, 0.2248], ["As", 0.6142, 0.875, 0.2248], ["As", 0.8858, 0.625, 0.2248], ["Al", 0.0, 0.25, 0.1798], ["In", 0.25, 0.0, 0.1798], ["Al", 0.0, 0.75, 0.1798], ["In", 0.25, 0.5, 0.1798], ["Al", 0.5, 0.25, 0.1798], ["In", 0.75, 0.0, 0.1798], ["Al", 0.5, 0.75, 0.1798], ["In", 0.75, 0.5, 0.1798], ["As", 0.1142, 0.125, 0.1349], ["As", 0.3858, 0.375, 0.1349], ["As", 0.1142, 0.625, 0.1349], ["As", 0.3858, 0.875, 0.1349], ["As", 0.6142, 0.125, 0.1349], ["As", 0.8858, 0.375, 0.1349], ["As", 0.6142, 0.625, 0.1349], ["As", 0.8858, 0.875, 0.1349], ["Al", 0.0051, 0.9958, 0.0902], ["In", 0.2508, 0.2487, 0.0861], ["Al", 0.995, 0.5064, 0.0905], ["In", 0.2511, 0.7483, 0.0908], ["Al", 0.5034, 0.9958, 0.0902], ["In", 0.7498, 0.2496, 0.0896], ["Al", 0.5043, 0.492, 0.0907], ["In", 0.7546, 0.7452, 0.0895], ["As", 0.0965, 0.3778, 0.0475], ["As", 0.4074, 0.1251, 0.0442], ["As", 0.123, 0.874, 0.0444], ["As", 0.3945, 0.6238, 0.0497], ["As", 0.605, 0.3612, 0.0416], ["As", 0.8877, 0.1199, 0.0479], ["As", 0.606, 0.8571, 0.0453], ["As", 0.901, 0.639, 0.0412], ["Al", 0.0053, 0.2288, 0.9959], ["In", 0.2948, 0.9695, 0.0046], ["Al", 0.0191, 0.782, 0.9857], ["In", 0.2535, 0.4968, 0.0125], ["Al", 0.5532, 0.2049, 0.9836], ["In", 0.756, 0.9754, 0.0086], ["Al", 0.4769, 0.7472, 0.9963], ["In", 0.7455, 0.5088, 0.0126], ["O", 0.9703, 0.112, 0.9612], ["O", 0.0724, 0.874, 0.6443], ["O", 0.7785, 0.5097, 0.6325], ["O", 0.2331, 0.3148, 0.9108], ["O", 0.5651, 0.1887, 0.884], ["O", 0.8194, 0.2049, 0.9038], ["O", 0.4896, 0.6768, 0.8768], ["O", 0.9019, 0.3286, 0.9744], ["O", 0.5282, 0.7833, 0.7603], ["O", 0.7082, 0.7515, 0.4996], ["O", 0.2544, 0.0421, 0.9424], ["Ta", 0.9094, 0.9287, 0.7288], ["Ta", 0.9497, 0.7522, 0.8143], ["O", 0.0049, 0.4539, 0.6203], ["O", 0.2078, 0.8055, 0.7204], ["Ta", 0.0976, 0.7352, 0.5162], ["O", 0.0229, 0.027, 0.7081], ["Ta", 0.8005, 0.3534, 0.9325], ["O", 0.6067, 0.8838, 0.6799], ["O", 0.9509, 0.2541, 0.5742], ["O", 0.38, 0.8401, 0.9781], ["O", 0.3924, 0.3604, 0.8495], ["O", 0.8368, 0.4767, 0.4808], ["O", 0.1824, 0.2317, 0.8394], ["O", 0.8132, 0.2759, 0.6499], ["Ta", 0.2845, 0.2391, 0.9573], ["O", 0.7237, 0.4941, 0.9471], ["Ta", 0.566, 0.7476, 0.7081], ["O", 0.1527, 0.6408, 0.7674], ["O", 0.2223, 0.956, 0.7818], ["O", 0.0408, 0.9933, 0.8874], ["O", 0.8021, 0.0744, 0.5332], ["Ta", 0.9482, 0.9794, 0.9362], ["Ta", 0.2391, 0.3753, 0.8555], ["O", 0.2344, 0.7857, 0.9], ["O", 0.9054, 0.4274, 0.8939], ["O", 0.141, 0.5458, 0.687], ["O", 0.2592, 0.2455, 0.505], ["O", 0.07, 0.7631, 0.5722], ["O", 0.8362, 0.8313, 0.6923], ["O", 0.7131, 0.6167, 0.8782], ["Ta", 0.8683, 0.522, 0.7496], ["O", 0.6615, 0.2705, 0.9491], ["O", 0.2641, 0.4253, 0.6373], ["O", 0.6331, 0.1129, 0.645], ["O", 0.8209, 0.9523, 0.62], ["O", 0.8076, 0.4682, 0.8022], ["O", 0.6355, 0.0771, 0.9706], ["O", 0.6447, 0.6714, 0.6374], ["O", 0.6222, 0.9819, 0.5105], ["Ta", 0.2006, 0.7962, 0.7815], ["O", 0.4026, 0.9201, 0.4716], ["Ta", 0.7614, 0.893, 0.51], ["Ta", 0.3742, 0.0969, 0.6717], ["O", 0.5974, 0.0224, 0.7889], ["O", 0.533, 0.5735, 0.8025], ["O", 0.2553, 0.0138, 0.8573], ["Ta", 0.8194, 0.5121, 0.8565], ["O", 0.8496, 0.928, 0.4653], ["O", 0.0166, 0.0953, 0.4929], ["Ta", 0.4073, 0.2795, 0.5171], ["O", 0.5561, 0.6624, 0.9623], ["O", 0.9301, 0.2275, 0.7306], ["Ta", 0.1911, 0.9451, 0.9041], ["Ta", 0.238, 0.1043, 0.8072], ["O", 0.6285, 0.1214, 0.4559], ["O", 0.2568, 0.6911, 0.6406], ["O", 0.9377, 0.6238, 0.8491], ["Ta", 0.4954, 0.71, 0.8176], ["Ta", 0.7977, 0.6592, 0.6629], ["O", 0.6994, 0.0349, 0.8618], ["O", 0.8869, 0.7285, 0.6228], ["O", 0.7888, 0.9844, 0.9269], ["O", 0.4006, 0.3932, 0.4728], ["O", 0.7992, 0.4101, 0.5607], ["Ta", 0.1802, 0.4928, 0.7491], ["Ta", 0.2126, 0.8279, 0.6655], ["O", 0.1515, 0.2071, 0.9872], ["Ta", 0.9517, 0.1175, 0.5438], ["O", 0.0323, 0.6072, 0.4914], ["O", 0.0101, 0.4687, 0.7569], ["Ta", 0.582, 0.5896, 0.9123], ["O", 0.6935, 0.6535, 0.7133], ["O", 0.0138, 0.0106, 0.5773], ["Ta", 0.7168, 0.9905, 0.6599], ["Ta", 0.7145, 0.9354, 0.82], ["O", 0.8091, 0.963, 0.7718], ["Ta", 0.5195, 0.2239, 0.614], ["O", 0.7038, 0.3851, 0.8689], ["O", 0.0567, 0.6671, 0.9508], ["O", 0.4222, 0.0893, 0.6159], ["O", 0.38, 0.1509, 0.7914], ["Ta", 0.6932, 0.1172, 0.9154], ["O", 0.3257, 0.9337, 0.6607], ["Ta", 0.0848, 0.1802, 0.7114], ["O", 0.2468, 0.7246, 0.5039], ["O", 0.5668, 0.2732, 0.8048], ["Ta", 0.8753, 0.3694, 0.608], ["O", 0.0525, 0.8665, 0.4922], ["O", 0.5821, 0.3254, 0.5115], ["O", 0.4572, 0.534, 0.6305], ["O", 0.4355, 0.1866, 0.9521], ["Ta", 0.6111, 0.5218, 0.6122], ["O", 0.6226, 0.5278, 0.556], ["O", 0.1401, 0.1603, 0.7653], ["O", 0.2806, 0.5851, 0.9547], ["O", 0.7801, 0.4025, 0.7224], ["O", 0.4398, 0.2461, 0.6657], ["O", 0.7704, 0.271, 0.4958], ["O", 0.1806, 0.5235, 0.8773], ["O", 0.8037, 0.0626, 0.6999], ["Ta", 0.7086, 0.4352, 0.5116], ["Ta", 0.3314, 0.5628, 0.666], ["O", 0.625, 0.8109, 0.8301], ["O", 0.1036, 0.7862, 0.8289], ["O", 0.8948, 0.8687, 0.9792], ["O", 0.8541, 0.8549, 0.8391], ["O", 0.3346, 0.3594, 0.9871], ["O", 0.006, 0.8405, 0.7627], ["O", 0.4598, 0.0752, 0.7202], ["O", 0.6192, 0.5346, 0.4725], ["O", 0.1524, 0.3455, 0.7158], ["O", 0.0848, 0.8855, 0.95], ["Ta", 0.5344, 0.1482, 0.7666], ["O", 0.4743, 0.1376, 0.506], ["Ta", 0.1833, 0.6405, 0.9178], ["O", 0.2257, 0.1333, 0.6845], ["Ta", 0.7902, 0.2503, 0.7067], ["O", 0.8655, 0.6719, 0.7738], ["Ta", 0.5536, 0.327, 0.8594], ["O", 0.0496, 0.2571, 0.6585], ["O", 0.6499, 0.2074, 0.7314], ["Ta", 0.9582, 0.8589, 0.5996], ["O", 0.6213, 0.1742, 0.5702], ["O", 0.3374, 0.7472, 0.8046], ["O", 0.8662, 0.8511, 0.5505], ["O", 0.327, 0.5077, 0.7208], ["Ta", 0.6552, 0.1602, 0.5146], ["O", 0.6078, 0.3641, 0.6228], ["O", 0.9026, 0.5841, 0.6958], ["O", 0.2193, 0.4296, 0.7992], ["O", 0.5183, 0.4497, 0.9029], ["O", 0.4197, 0.2986, 0.574], ["Ta", 0.1213, 0.4057, 0.6594], ["O", 0.4347, 0.6823, 0.6888]]}, "structure_after_r2scan": {"lattice_angstrom": [[11.771, 0.0, 0.0], [0.0, 11.771, 0.0], [0.0, 0.0, 32.732]], "sites_fractional": [["Al", 0.9931, 0.9596, 0.4589], ["In", 0.2452, 0.2607, 0.4402], ["Al", 0.9622, 0.5157, 0.4571], ["In", 0.3042, 0.7904, 0.4505], ["Al", 0.5094, 0.0068, 0.4673], ["In", 0.7478, 0.2273, 0.4268], ["Al", 0.5008, 0.472, 0.4481], ["In", 0.6893, 0.6825, 0.4405], ["As", 0.0899, 0.3866, 0.4101], ["As", 0.3886, 0.1244, 0.4063], ["As", 0.125, 0.8699, 0.4071], ["As", 0.3953, 0.622, 0.4084], ["As", 0.6094, 0.3691, 0.3961], ["As", 0.9073, 0.1058, 0.4013], ["As", 0.6018, 0.8673, 0.407], ["As", 0.8805, 0.6323, 0.4039], ["Al", 0.9992, 0.2494, 0.3593], ["In", 0.2506, 0.0027, 0.3607], ["Al", 0.0047, 0.7553, 0.3599], ["In", 0.2468, 0.5018, 0.363], ["Al", 0.49, 0.2413, 0.3568], ["In", 0.7458, 0.9877, 0.3617], ["Al", 0.4989, 0.7487, 0.3593], ["In", 0.7529, 0.5016, 0.3574], ["As", 0.1142, 0.125, 0.3147], ["As", 0.3858, 0.375, 0.3147], ["As", 0.1142, 0.625, 0.3147], ["As", 0.3858, 0.875, 0.3147], ["As", 0.6142, 0.125, 0.3147], ["As", 0.8858, 0.375, 0.3147], ["As", 0.6142, 0.625, 0.3147], ["As", 0.8858, 0.875, 0.3147], ["Al", 0.0, 0.0, 0.2697], ["In", 0.25, 0.25, 0.2697], ["Al", 0.0, 0.5, 0.2697], ["In", 0.25, 0.75, 0.2697], ["Al", 0.5, 0.0, 0.2697], ["In", 0.75, 0.25, 0.2697], ["Al", 0.5, 0.5, 0.2697], ["In", 0.75, 0.75, 0.2697], ["As", 0.1142, 0.375, 0.2248], ["As", 0.3858, 0.125, 0.2248], ["As", 0.1142, 0.875, 0.2248], ["As", 0.3858, 0.625, 0.2248], ["As", 0.6142, 0.375, 0.2248], ["As", 0.8858, 0.125, 0.2248], ["As", 0.6142, 0.875, 0.2248], ["As", 0.8858, 0.625, 0.2248], ["Al", 0.0, 0.25, 0.1798], ["In", 0.25, 0.0, 0.1798], ["Al", 0.0, 0.75, 0.1798], ["In", 0.25, 0.5, 0.1798], ["Al", 0.5, 0.25, 0.1798], ["In", 0.75, 0.0, 0.1798], ["Al", 0.5, 0.75, 0.1798], ["In", 0.75, 0.5, 0.1798], ["As", 0.1142, 0.125, 0.1349], ["As", 0.3858, 0.375, 0.1349], ["As", 0.1142, 0.625, 0.1349], ["As", 0.3858, 0.875, 0.1349], ["As", 0.6142, 0.125, 0.1349], ["As", 0.8858, 0.375, 0.1349], ["As", 0.6142, 0.625, 0.1349], ["As", 0.8858, 0.875, 0.1349], ["Al", 0.0016, 0.9988, 0.0898], ["In", 0.2492, 0.2512, 0.0872], ["Al", 0.9938, 0.5094, 0.0904], ["In", 0.2476, 0.7513, 0.0906], ["Al", 0.4992, 0.0012, 0.0899], ["In", 0.7489, 0.2509, 0.0901], ["Al", 0.5018, 0.495, 0.0909], ["In", 0.7522, 0.7491, 0.0896], ["As", 0.0962, 0.3794, 0.0474], ["As", 0.4036, 0.1337, 0.043], ["As", 0.116, 0.8754, 0.0432], ["As", 0.3937, 0.628, 0.0496], ["As", 0.6044, 0.3639, 0.0417], ["As", 0.8888, 0.1275, 0.0466], ["As", 0.6058, 0.866, 0.0454], ["As", 0.902, 0.6472, 0.0407], ["Al", 0.0068, 0.2397, 0.995], ["In", 0.2869, 0.976, 0.0056], ["Al", 0.0066, 0.7957, 0.9831], ["In", 0.2516, 0.5006, 0.0129], ["Al", 0.5557, 0.2199, 0.983], ["In", 0.7508, 0.9901, 0.0078], ["Al", 0.4747, 0.7585, 0.9985], ["In", 0.7481, 0.5121, 0.0157], ["O", 0.9675, 0.1291, 0.9589], ["O", 0.0545, 0.8608, 0.6491], ["O", 0.7715, 0.4818, 0.6266], ["O", 0.2326, 0.3138, 0.9099], ["O", 0.579, 0.243, 0.8791], ["O", 0.8123, 0.2328, 0.8985], ["O", 0.521, 0.7052, 0.8774], ["O", 0.9025, 0.3421, 0.9732], ["O", 0.5695, 0.7083, 0.759], ["O", 0.7073, 0.74, 0.5], ["O", 0.2572, 0.0461, 0.9419], ["Ta", 0.9052, 0.9885, 0.7348], ["Ta", 0.9594, 0.7892, 0.8121], ["O", 0.9915, 0.4774, 0.6111], ["O", 0.2068, 0.8098, 0.7263], ["Ta", 0.0941, 0.7234, 0.5187], ["O", 0.0195, 0.0615, 0.7025], ["Ta", 0.8038, 0.3722, 0.9309], ["O", 0.6102, 0.8629, 0.6847], ["O", 0.9709, 0.2387, 0.574], ["O", 0.375, 0.8471, 0.9798], ["O", 0.3882, 0.3823, 0.8523], ["O", 0.8427, 0.4678, 0.4838], ["O", 0.1734, 0.2401, 0.8381], ["O", 0.8015, 0.2746, 0.649], ["Ta", 0.2889, 0.2424, 0.9569], ["O", 0.7263, 0.5123, 0.9487], ["Ta", 0.5919, 0.7136, 0.7034], ["O", 0.1825, 0.6512, 0.7757], ["O", 0.2462, 0.9679, 0.7808], ["O", 0.0413, 0.0035, 0.8862], ["O", 0.8061, 0.068, 0.5327], ["Ta", 0.9432, 0.9974, 0.9336], ["Ta", 0.2342, 0.3824, 0.8566], ["O", 0.2267, 0.7893, 0.9007], ["O", 0.9129, 0.4576, 0.896], ["O", 0.1536, 0.5882, 0.692], ["O", 0.2584, 0.2331, 0.5042], ["O", 0.0527, 0.7508, 0.575], ["O", 0.8255, 0.8834, 0.706], ["O", 0.738, 0.6515, 0.884], ["Ta", 0.8699, 0.5487, 0.7506], ["O", 0.6653, 0.2903, 0.9494], ["O", 0.227, 0.4594, 0.6369], ["O", 0.6168, 0.0884, 0.6465], ["O", 0.8192, 0.9503, 0.626], ["O", 0.8092, 0.5107, 0.8018], ["O", 0.64, 0.0942, 0.9678], ["O", 0.6393, 0.628, 0.6501], ["O", 0.6207, 0.9715, 0.5106], ["Ta", 0.2311, 0.8077, 0.7853], ["O", 0.4004, 0.9133, 0.4731], ["Ta", 0.7571, 0.8822, 0.5102], ["Ta", 0.3486, 0.1202, 0.6728], ["O", 0.5944, 0.0457, 0.7832], ["O", 0.5459, 0.5453, 0.821], ["O", 0.2511, 0.0236, 0.8573], ["Ta", 0.8333, 0.547, 0.8586], ["O", 0.8473, 0.9195, 0.4663], ["O", 0.0241, 0.0791, 0.493], ["Ta", 0.4065, 0.2677, 0.5157], ["O", 0.5577, 0.6782, 0.9641], ["O", 0.9216, 0.2439, 0.7325], ["Ta", 0.1887, 0.9506, 0.9045], ["Ta", 0.2398, 0.1154, 0.8083], ["O", 0.6312, 0.111, 0.4558], ["O", 0.2721, 0.7145, 0.6433], ["O", 0.9498, 0.6575, 0.8477], ["Ta", 0.5217, 0.6996, 0.8192], ["Ta", 0.8122, 0.6083, 0.6583], ["O", 0.6616, 0.0474, 0.8622], ["O", 0.8665, 0.7257, 0.6284], ["O", 0.7911, 0.0157, 0.9182], ["O", 0.4021, 0.3864, 0.4737], ["O", 0.8022, 0.3774, 0.5614], ["Ta", 0.1853, 0.5078, 0.7512], ["Ta", 0.199, 0.8332, 0.6709], ["O", 0.1531, 0.212, 0.9856], ["Ta", 0.9571, 0.1042, 0.5427], ["O", 0.0385, 0.5937, 0.493], ["O", 0.0145, 0.5032, 0.7611], ["Ta", 0.6017, 0.6076, 0.9164], ["O", 0.7522, 0.6451, 0.7124], ["O", 0.0102, 0.9941, 0.578], ["Ta", 0.7175, 0.9818, 0.6668], ["Ta", 0.7077, 0.9645, 0.8186], ["O", 0.8146, 0.032, 0.7806], ["Ta", 0.5153, 0.1983, 0.6123], ["O", 0.7106, 0.4275, 0.8688], ["O", 0.0374, 0.6812, 0.9475], ["O", 0.4045, 0.0817, 0.6189], ["O", 0.3822, 0.1683, 0.7994], ["Ta", 0.6846, 0.1453, 0.9119], ["O", 0.2871, 0.9591, 0.6677], ["Ta", 0.0773, 0.2129, 0.7119], ["O", 0.2442, 0.7248, 0.508], ["O", 0.5597, 0.3052, 0.7998], ["Ta", 0.8928, 0.3496, 0.6074], ["O", 0.0406, 0.849, 0.4936], ["O", 0.5846, 0.3106, 0.5119], ["O", 0.443, 0.525, 0.6285], ["O", 0.4423, 0.1955, 0.9497], ["Ta", 0.5961, 0.4946, 0.6129], ["O", 0.6237, 0.5069, 0.5579], ["O", 0.1485, 0.1733, 0.7607], ["O", 0.2571, 0.5931, 0.9559], ["O", 0.7817, 0.4222, 0.7228], ["O", 0.4304, 0.2533, 0.6615], ["O", 0.772, 0.2606, 0.4938], ["O", 0.1715, 0.5257, 0.8767], ["O", 0.7891, 0.0918, 0.701], ["Ta", 0.7141, 0.4192, 0.5125], ["Ta", 0.3241, 0.5708, 0.6668], ["O", 0.629, 0.8276, 0.8196], ["O", 0.1185, 0.8128, 0.8267], ["O", 0.8843, 0.8864, 0.9752], ["O", 0.8486, 0.8792, 0.8359], ["O", 0.3348, 0.3664, 0.9853], ["O", 0.9996, 0.897, 0.7677], ["O", 0.4269, 0.1107, 0.7238], ["O", 0.6224, 0.5215, 0.4747], ["O", 0.1287, 0.3788, 0.7138], ["O", 0.0796, 0.8988, 0.9494], ["Ta", 0.5251, 0.1754, 0.7657], ["O", 0.4749, 0.1264, 0.5048], ["Ta", 0.1662, 0.6465, 0.917], ["O", 0.2037, 0.1814, 0.6758], ["Ta", 0.7808, 0.2694, 0.7061], ["O", 0.8955, 0.7022, 0.7694], ["Ta", 0.5558, 0.3808, 0.8525], ["O", 0.015, 0.308, 0.6567], ["O", 0.6343, 0.2334, 0.7271], ["Ta", 0.9489, 0.8527, 0.6017], ["O", 0.619, 0.1543, 0.5698], ["O", 0.3728, 0.7578, 0.8066], ["O", 0.8467, 0.8443, 0.5559], ["O", 0.3284, 0.5014, 0.7199], ["Ta", 0.6565, 0.1497, 0.5133], ["O", 0.5973, 0.3438, 0.6249], ["O", 0.9383, 0.5465, 0.687], ["O", 0.2212, 0.4284, 0.7979], ["O", 0.5196, 0.4811, 0.904], ["O", 0.4205, 0.2811, 0.5726], ["Ta", 0.0833, 0.4598, 0.6611], ["O", 0.4462, 0.6727, 0.69]]}, "definitions": "The barrier for holes is the channel's valence edge less the insulator's, and that for electrons is the insulator's conduction edge less the channel's. By our own rule, the glass's valence edge passes over one filled level for every 20 anions, which in oxides usually puts it 0.2 to 0.7 eV under the highest, and with nitrogen can put it further. Its conduction edge passes over up to as many empty levels that are spread over fewer than ten atoms.", "run_times": ["r²SCAN and HSE06 on the channel's crystal in our DFT code (8 atoms): 322 s on 16 vCPUs (Intel Xeon).", "melt, quench and vibrations of the glass with PET-MAD, 6 runs (98 atoms): 900 to 1,981 s each on 4 vCPUs (AMD EPYC, Intel Xeon).", "r²SCAN relaxation of the glass in our DFT code, 6 runs (98 atoms): 135 to 507 s each on 16 vCPUs (AMD EPYC, Intel Xeon).", "levels of the glass in our DFT code, once with HSE06 and twice with dielectric-dependent PBE0, 6 runs (98 atoms): 205 to 414 s each on 16 vCPUs (AMD EPYC).", "melt and quench of the insulator on the channel with PET-MAD, 10 runs (233 atoms): 601 to 1,482 s each on 16 vCPUs (AMD EPYC, Intel Xeon).", "r²SCAN relaxation of the stack in our DFT code, 10 runs (233 atoms): 204 to 470 s each on 16 vCPUs (AMD EPYC, Intel Xeon)."]}